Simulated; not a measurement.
{"formula": "MnTi2SbO8", "space_group": "Cmmm", "property": "altermagnetism and spin splitting", "method": {"name": "r²SCAN+U (U = 1.7 eV on Mn and 1.4 eV on Ti)", "program": "dft", "known_error": "Its classing of a given order agreed with a second analysis for all 137 antiferromagnets in our tests, so it is as sure as the calculated order and structure."}, "notes": ["In the calculated order, spins are opposed in half of the Mn–Mn pairs at 4.67 Å and in all at 5.97 Å. The real crystal's pattern can be another.", "The values leave out spin–orbit coupling.", "The remaining notes are on the crystal's structure and ground state.", "In our tests on oxides, the gap in r²SCAN with a U missed measured ones by 0.5 eV on average, and was about as often too wide as too narrow.", "r²SCAN+U can choose the wrong magnetic order, or give one to a crystal that really has none."], "structure": {"cell": {"a": 6.547, "b": 6.652, "c": 5.97}, "sites": [["Mn", "2a", 0, 0, 0], ["Ti", "4l", 0, 0.5, 0.2388], ["Sb", "2d", 0, 0, 0.5], ["O", "4i", 0, 0.3161, 0], ["O", "4j", 0, 0.3038, 0.5], ["O", "8o", 0.1946, 0, 0.2475]], "relaxed_in": "r²SCAN+U (U = 1.7 eV on Mn and 1.4 eV on Ti)", "starting_structure": "a calculated one from the Alexandria database"}, "values": {"is_altermagnet": false, "largest_spin_moment_within_a_sphere_μB": 3.36}, "ground_state": {"method": "r²SCAN+U", "program": "dft", "energy_above_hull_meV_per_atom": 7, "magnetic_order": "antiferromagnetic"}, "notes_on_the_results": {"notes": ["It isn't an altermagnet, since a translation takes one spin's atoms to the other's, which makes the two spins' bands the same at every k-point. None of the orders that were searched is one."]}}